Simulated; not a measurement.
{"material": "amorphous Ge₀.₈Hf₀.₂O₂ on GaN", "family": "amorphous insulators on GaN and silicon carbide", "design": {"channel": "GaN", "host": "Ge", "guest": "Hf", "share": 0.2, "nitrogen": 0}, "what": "one periodic stack of amorphous Ge₀.₈Hf₀.₂O₂ and GaN(0001), with two interfaces", "formula": "Ga120Hf8Ge32H18N120O89", "method": "Quenched from the melt with the learned potential PET-MAD, and partly relaxed in r²SCAN with the channel's inner planes held. The barriers use this stack's line-up, HSE06 edges for the channel, and dielectric-dependent PBE0 edges for the vibrating glass. The channel is two mirrored halves, whose backs are capped with hydrogen and face each other across a gap.", "check_against_measurements": {"summary": "Barriers for holes were compared with 18 photoemission values from three groups, mostly of simple oxides on GaN. A change of insulator within one group's values was 0.63 eV off, against 1.03 eV for predicting no change, but among the metal oxides alone it was hardly better than predicting no change. Barriers for electrons failed the same check (1.6 eV off, no better than no change), and oxynitrides, the interface's own dipole and the other properties are unchecked.", "properties": {"barrier for holes": {"bar": "missed, with an error in a change of 0.63 eV, where 0.5 was allowed and predicting no change gives 1.03", "least_change_taken_as_resolved": "0.65 eV"}}, "failed": {"barrier for electrons": "an error in a change of 1.63 eV, against a bar of 0.50 and 1.60 for predicting no change"}}, "known_limit": "Against 12 measured cases on GaN and SiC, ten of this method's conduction edges were within about 0.8 eV, as often high as low. MgO's was about 3 eV too low, and that of an oxide of Al and Ti 1.5 eV too high. So a change in the barrier for electrons between insulators was no better than predicting none.", "caveats": ["By our own rule, a cell is partly crystallised if its cations' strongest Bragg peak is over half a perfect crystal's. Glassy ones have 0.15 to 0.4 of it, and some lie between.", "The hybrid's gaps of these glasses can miss those of real films by about 2 eV either way. Silica's is 9.9 eV against a measured 8.9 (Afanas'ev and Stesmans, 2000), and MgO's barriers on GaN are 2.3 eV for holes and 0.1 for electrons, against a measured 1.2 and 2.8 (Supardan and colleagues, 2019)."], "quench_ps": 14.1, "partly_crystallised": false, "strongest_bragg_peak_of_the_cations": 0.2, "barriers_ev": {"electrons": 1.334, "holes": 2.066}, "r2scan_gap_at_one_k_point_ev": 2.407, "largest_force_left_ev_angstrom": 0.087, "structure_from_learned_potential": {"lattice_angstrom": [[9.567, 5.524, 0.0], [-9.567, 5.524, 0.0], [0.0, 0.0, 48.668]], "sites_fractional": [["Ga", 0.0024, 0.5004, 0.576], ["Ga", 0.1652, 0.8373, 0.5786], ["Ga", 0.9956, 0.001, 0.575], ["Ga", 0.1683, 0.3329, 0.5773], ["Ga", 0.3347, 0.6706, 0.5762], ["Ga", 0.3288, 0.1637, 0.5752], ["Ga", 0.5013, 0.4974, 0.577], ["Ga", 0.664, 0.8336, 0.5746], ["Ga", 0.4993, 0.999, 0.576], ["Ga", 0.6688, 0.3309, 0.5755], ["Ga", 0.8343, 0.6649, 0.576], ["Ga", 0.8395, 0.1714, 0.5782], ["N", 0.1669, 0.6719, 0.564], ["N", 0.3326, 0.9987, 0.5634], ["N", 0.1632, 0.1671, 0.5623], ["N", 0.3351, 0.5001, 0.5644], ["N", 0.4998, 0.8351, 0.5618], ["N", 0.4996, 0.3301, 0.5631], ["N", 0.6662, 0.6652, 0.5638], ["N", 0.8306, 0.0022, 0.5631], ["N", 0.6696, 0.165, 0.5639], ["N", 0.8341, 0.4987, 0.5629], ["N", 0.9975, 0.8332, 0.5633], ["N", 0.0039, 0.3342, 0.5629], ["Ga", 0.1667, 0.668, 0.5237], ["Ga", 0.3329, 0.9992, 0.5234], ["Ga", 0.1661, 0.1673, 0.5228], ["Ga", 0.3334, 0.4998, 0.5238], ["Ga", 0.4997, 0.8337, 0.5226], ["Ga", 0.5, 0.3329, 0.5231], ["Ga", 0.6665, 0.6661, 0.5233], ["Ga", 0.8331, 0.0011, 0.5231], ["Ga", 0.6676, 0.1661, 0.5235], ["Ga", 0.8338, 0.4997, 0.523], ["Ga", 0.0001, 0.8332, 0.5233], ["Ga", 0.0005, 0.333, 0.5233], ["N", 0.0, 0.5, 0.51], ["N", 0.1667, 0.8333, 0.51], ["N", 0.0, 0.0, 0.51], ["N", 0.1667, 0.3333, 0.51], ["N", 0.3333, 0.6667, 0.51], ["N", 0.3333, 0.1667, 0.51], ["N", 0.5, 0.5, 0.51], ["N", 0.6667, 0.8333, 0.51], ["N", 0.5, 0.0, 0.51], ["N", 0.6667, 0.3333, 0.51], ["N", 0.8333, 0.6667, 0.51], ["N", 0.8333, 0.1667, 0.51], ["Ga", 0.0, 0.5, 0.4698], ["Ga", 0.1667, 0.8333, 0.4698], ["Ga", 0.0, 0.0, 0.4698], ["Ga", 0.1667, 0.3333, 0.4698], ["Ga", 0.3333, 0.6667, 0.4698], ["Ga", 0.3333, 0.1667, 0.4698], ["Ga", 0.5, 0.5, 0.4698], ["Ga", 0.6667, 0.8333, 0.4698], ["Ga", 0.5, 0.0, 0.4698], ["Ga", 0.6667, 0.3333, 0.4698], ["Ga", 0.8333, 0.6667, 0.4698], ["Ga", 0.8333, 0.1667, 0.4698], ["N", 0.1667, 0.6667, 0.4566], ["N", 0.3333, 1.0, 0.4566], ["N", 0.1667, 0.1667, 0.4566], ["N", 0.3333, 0.5, 0.4566], ["N", 0.5, 0.8333, 0.4566], ["N", 0.5, 0.3333, 0.4566], ["N", 0.6667, 0.6667, 0.4566], ["N", 0.8333, 1.0, 0.4566], ["N", 0.6667, 0.1667, 0.4566], ["N", 0.8333, 0.5, 0.4566], ["N", 0.0, 0.8333, 0.4566], ["N", 1.0, 0.3333, 0.4566], ["Ga", 0.1667, 0.6667, 0.4164], ["Ga", 0.3333, 1.0, 0.4164], ["Ga", 0.1667, 0.1667, 0.4164], ["Ga", 0.3333, 0.5, 0.4164], ["Ga", 0.5, 0.8333, 0.4164], ["Ga", 0.5, 0.3333, 0.4164], ["Ga", 0.6667, 0.6667, 0.4164], ["Ga", 0.8333, 1.0, 0.4164], ["Ga", 0.6667, 0.1667, 0.4164], ["Ga", 0.8333, 0.5, 0.4164], ["Ga", 0.0, 0.8333, 0.4164], ["Ga", 1.0, 0.3333, 0.4164], ["N", 0.0, 0.5, 0.4033], ["N", 0.1667, 0.8333, 0.4033], ["N", 0.0, 0.0, 0.4033], ["N", 0.1667, 0.3333, 0.4033], ["N", 0.3333, 0.6667, 0.4033], ["N", 0.3333, 0.1667, 0.4033], ["N", 0.5, 0.5, 0.4033], ["N", 0.6667, 0.8333, 0.4033], ["N", 0.5, 0.0, 0.4033], ["N", 0.6667, 0.3333, 0.4033], ["N", 0.8333, 0.6667, 0.4033], ["N", 0.8333, 0.1667, 0.4033], ["Ga", 0.0, 0.5, 0.363], ["Ga", 0.1667, 0.8333, 0.363], ["Ga", 0.0, 0.0, 0.363], ["Ga", 0.1667, 0.3333, 0.363], ["Ga", 0.3333, 0.6667, 0.363], ["Ga", 0.3333, 0.1667, 0.363], ["Ga", 0.5, 0.5, 0.363], ["Ga", 0.6667, 0.8333, 0.363], ["Ga", 0.5, 0.0, 0.363], ["Ga", 0.6667, 0.3333, 0.363], ["Ga", 0.8333, 0.6667, 0.363], ["Ga", 0.8333, 0.1667, 0.363], ["N", 0.1667, 0.6667, 0.3499], ["N", 0.3333, 1.0, 0.3499], ["N", 0.1667, 0.1667, 0.3499], ["N", 0.3333, 0.5, 0.3499], ["N", 0.5, 0.8333, 0.3499], ["N", 0.5, 0.3333, 0.3499], ["N", 0.6667, 0.6667, 0.3499], ["N", 0.8333, 1.0, 0.3499], ["N", 0.6667, 0.1667, 0.3499], ["N", 0.8333, 0.5, 0.3499], ["N", 0.0, 0.8333, 0.3499], ["N", 1.0, 0.3333, 0.3499], ["H", 0.3333, 1.0, 0.3289], ["H", 0.1667, 0.1667, 0.3289], ["H", 0.3333, 0.5, 0.3289], ["H", 0.5, 0.8333, 0.3289], ["H", 0.6667, 0.6667, 0.3289], ["H", 0.6667, 0.1667, 0.3289], ["H", 0.8333, 0.5, 0.3289], ["H", 0.0, 0.8333, 0.3289], ["H", 1.0, 0.3333, 0.3289], ["Ga", 0.0064, 0.5055, 0.9965], ["Ga", 0.1707, 0.8338, 0.0009], ["Ga", 0.0012, 0.9998, 0.0018], ["Ga", 0.161, 0.3271, 0.9992], ["Ga", 0.346, 0.6646, 0.9982], ["Ga", 0.3357, 0.1695, 0.0009], ["Ga", 0.497, 0.51, 0.0018], ["Ga", 0.6721, 0.8366, 0.9987], ["Ga", 0.5006, 0.0031, 0.9997], ["Ga", 0.6674, 0.3399, 0.0013], ["Ga", 0.836, 0.6656, 0.0014], ["Ga", 0.8307, 0.1721, 0.0003], ["N", 0.1762, 0.667, 0.0111], ["N", 0.3363, 0.0024, 0.014], ["N", 0.1664, 0.166, 0.0139], ["N", 0.3255, 0.4933, 0.0138], ["N", 0.5046, 0.8362, 0.012], ["N", 0.4991, 0.3417, 0.0129], ["N", 0.6676, 0.6686, 0.0135], ["N", 0.8364, 0.007, 0.0129], ["N", 0.6652, 0.1698, 0.014], ["N", 0.8402, 0.5015, 0.013], ["N", 0.0023, 0.833, 0.0145], ["N", 0.999, 0.3373, 0.0124], ["Ga", 0.1679, 0.6658, 0.0522], ["Ga", 0.3341, 0.0002, 0.0535], ["Ga", 0.1666, 0.167, 0.0535], ["Ga", 0.3316, 0.4988, 0.0536], ["Ga", 0.5006, 0.8338, 0.0525], ["Ga", 0.4997, 0.3342, 0.0534], ["Ga", 0.667, 0.6673, 0.0535], ["Ga", 0.8336, 0.0011, 0.0531], ["Ga", 0.6664, 0.1665, 0.0535], ["Ga", 0.8354, 0.5002, 0.053], ["Ga", 0.0006, 0.8334, 0.0539], ["Ga", 0.9999, 0.3344, 0.0525], ["N", 0.0, 0.5, 0.0665], ["N", 0.1667, 0.8333, 0.0665], ["N", 0.0, 0.0, 0.0665], ["N", 0.1667, 0.3333, 0.0665], ["N", 0.3333, 0.6667, 0.0665], ["N", 0.3333, 0.1667, 0.0665], ["N", 0.5, 0.5, 0.0665], ["N", 0.6667, 0.8333, 0.0665], ["N", 0.5, 0.0, 0.0665], ["N", 0.6667, 0.3333, 0.0665], ["N", 0.8333, 0.6667, 0.0665], ["N", 0.8333, 0.1667, 0.0665], ["Ga", 0.0, 0.5, 0.1067], ["Ga", 0.1667, 0.8333, 0.1067], ["Ga", 0.0, 0.0, 0.1067], ["Ga", 0.1667, 0.3333, 0.1067], ["Ga", 0.3333, 0.6667, 0.1067], ["Ga", 0.3333, 0.1667, 0.1067], ["Ga", 0.5, 0.5, 0.1067], ["Ga", 0.6667, 0.8333, 0.1067], ["Ga", 0.5, 0.0, 0.1067], ["Ga", 0.6667, 0.3333, 0.1067], ["Ga", 0.8333, 0.6667, 0.1067], ["Ga", 0.8333, 0.1667, 0.1067], ["N", 0.1667, 0.6667, 0.1199], ["N", 0.3333, 1.0, 0.1199], ["N", 0.1667, 0.1667, 0.1199], ["N", 0.3333, 0.5, 0.1199], ["N", 0.5, 0.8333, 0.1199], ["N", 0.5, 0.3333, 0.1199], ["N", 0.6667, 0.6667, 0.1199], ["N", 0.8333, 1.0, 0.1199], ["N", 0.6667, 0.1667, 0.1199], ["N", 0.8333, 0.5, 0.1199], ["N", 0.0, 0.8333, 0.1199], ["N", 1.0, 0.3333, 0.1199], ["Ga", 0.1667, 0.6667, 0.1601], ["Ga", 0.3333, 1.0, 0.1601], ["Ga", 0.1667, 0.1667, 0.1601], ["Ga", 0.3333, 0.5, 0.1601], ["Ga", 0.5, 0.8333, 0.1601], ["Ga", 0.5, 0.3333, 0.1601], ["Ga", 0.6667, 0.6667, 0.1601], ["Ga", 0.8333, 1.0, 0.1601], ["Ga", 0.6667, 0.1667, 0.1601], ["Ga", 0.8333, 0.5, 0.1601], ["Ga", 0.0, 0.8333, 0.1601], ["Ga", 1.0, 0.3333, 0.1601], ["N", 0.0, 0.5, 0.1732], ["N", 0.1667, 0.8333, 0.1732], ["N", 0.0, 0.0, 0.1732], ["N", 0.1667, 0.3333, 0.1732], ["N", 0.3333, 0.6667, 0.1732], ["N", 0.3333, 0.1667, 0.1732], ["N", 0.5, 0.5, 0.1732], ["N", 0.6667, 0.8333, 0.1732], ["N", 0.5, 0.0, 0.1732], ["N", 0.6667, 0.3333, 0.1732], ["N", 0.8333, 0.6667, 0.1732], ["N", 0.8333, 0.1667, 0.1732], ["Ga", 0.0, 0.5, 0.2135], ["Ga", 0.1667, 0.8333, 0.2135], ["Ga", 0.0, 0.0, 0.2135], ["Ga", 0.1667, 0.3333, 0.2135], ["Ga", 0.3333, 0.6667, 0.2135], ["Ga", 0.3333, 0.1667, 0.2135], ["Ga", 0.5, 0.5, 0.2135], ["Ga", 0.6667, 0.8333, 0.2135], ["Ga", 0.5, 0.0, 0.2135], ["Ga", 0.6667, 0.3333, 0.2135], ["Ga", 0.8333, 0.6667, 0.2135], ["Ga", 0.8333, 0.1667, 0.2135], ["N", 0.1667, 0.6667, 0.2266], ["N", 0.3333, 1.0, 0.2266], ["N", 0.1667, 0.1667, 0.2266], ["N", 0.3333, 0.5, 0.2266], ["N", 0.5, 0.8333, 0.2266], ["N", 0.5, 0.3333, 0.2266], ["N", 0.6667, 0.6667, 0.2266], ["N", 0.8333, 1.0, 0.2266], ["N", 0.6667, 0.1667, 0.2266], ["N", 0.8333, 0.5, 0.2266], ["N", 0.0, 0.8333, 0.2266], ["N", 1.0, 0.3333, 0.2266], ["H", 0.3333, 1.0, 0.2476], ["H", 0.1667, 0.1667, 0.2476], ["H", 0.3333, 0.5, 0.2476], ["H", 0.5, 0.8333, 0.2476], ["H", 0.6667, 0.6667, 0.2476], ["H", 0.6667, 0.1667, 0.2476], ["H", 0.8333, 0.5, 0.2476], ["H", 0.0, 0.8333, 0.2476], ["H", 1.0, 0.3333, 0.2476], ["O", 0.0313, 0.6511, 0.6587], ["O", 0.7996, 0.6122, 0.7895], ["O", 0.5636, 0.54, 0.7051], ["Ge", 0.4364, 0.1642, 0.7951], ["O", 0.6413, 0.6721, 0.8708], ["O", 0.5012, 0.2864, 0.6515], ["O", 0.6144, 0.9942, 0.7641], ["O", 0.4504, 0.0244, 0.6741], ["Ge", 0.7409, 0.588, 0.8667], ["O", 0.1722, 0.1366, 0.7603], ["O", 0.1772, 0.8457, 0.9634], ["O", 0.4369, 0.0156, 0.8058], ["Ge", 0.0471, 0.0225, 0.8468], ["O", 0.6984, 0.4679, 0.8938], ["Hf", 0.3205, 0.2961, 0.6424], ["O", 0.6945, 0.0393, 0.7097], ["O", 0.1763, 0.9284, 0.7193], ["O", 0.6879, 0.4761, 0.8384], ["O", 0.3475, 0.2261, 0.7143], ["O", 0.6497, 0.2086, 0.915], ["O", 0.7051, 0.0479, 0.881], ["O", 0.9177, 0.7015, 0.8605], ["O", 0.6702, 0.3192, 0.6139], ["O", 0.7073, 0.7451, 0.7476], ["O", 0.5822, 0.1966, 0.8609], ["Ge", 0.5337, 0.6345, 0.7378], ["O", 0.741, 0.5292, 0.6607], ["Ge", 0.645, 0.1863, 0.9507], ["O", 0.6459, 0.3303, 0.9643], ["O", 0.1815, 0.112, 0.6579], ["O", 0.8388, 0.6658, 0.9642], ["Ge", 0.8344, 0.7062, 0.759], ["O", 0.0268, 0.5068, 0.9582], ["O", 0.4195, 0.5306, 0.9121], ["O", 0.3296, 0.1979, 0.8166], ["O", 0.0564, 0.4046, 0.6643], ["O", 0.0171, 0.4904, 0.6129], ["Ge", 0.1191, 0.9899, 0.631], ["Ge", 0.5003, 0.8341, 0.6301], ["O", 0.4712, 0.4616, 0.7519], ["Ge", 0.3427, 0.7438, 0.8437], ["O", 0.3445, 0.6129, 0.8629], ["O", 0.2664, 0.421, 0.8076], ["Ge", 0.8432, 0.1678, 0.6888], ["O", 0.1421, 0.205, 0.8509], ["O", 0.5822, 0.8145, 0.9145], ["O", 0.8733, 0.1951, 0.6161], ["Hf", 0.7824, 0.9351, 0.8972], ["O", 0.907, 0.0846, 0.668], ["Ge", 0.5915, 0.2882, 0.8913], ["O", 0.0114, 0.9698, 0.963], ["O", 0.1787, 0.7272, 0.848], ["Ge", 0.8952, 0.671, 0.6466], ["O", 0.9414, 0.2215, 0.7185], ["Ge", 0.4005, 0.5833, 0.7954], ["O", 0.4103, 0.2301, 0.8963], ["O", 0.4185, 0.4149, 0.8573], ["Hf", 0.4187, 0.887, 0.7738], ["Ge", 0.4513, 0.6787, 0.9329], ["O", 0.0439, 0.9794, 0.8125], ["O", 0.7609, 0.2355, 0.6678], ["Ge", 0.458, 0.5632, 0.8773], ["O", 0.1714, 0.6569, 0.7047], ["Ge", 0.8477, 0.8122, 0.9498], ["O", 0.9799, 0.8687, 0.7614], ["Ge", 0.0204, 0.0225, 0.7788], ["O", 0.9094, 0.0883, 0.776], ["Ge", 0.5003, 0.379, 0.7229], ["O", 0.895, 0.4339, 0.7024], ["O", 0.3986, 0.885, 0.7283], ["Ge", 0.2102, 0.792, 0.7285], ["Ge", 0.2623, 0.0861, 0.7376], ["O", 0.6368, 0.9709, 0.6533], ["Ge", 0.5509, 0.029, 0.8712], ["O", 0.448, 0.6307, 0.9685], ["O", 0.4981, 0.8969, 0.8468], ["O", 0.4311, 0.67, 0.7633], ["O", 0.2809, 0.1457, 0.6115], ["O", 0.8779, 0.6119, 0.7362], ["Ge", 0.0206, 0.3524, 0.6289], ["O", 0.8087, 0.6225, 0.6135], ["O", 0.5523, 0.5889, 0.8072], ["Hf", 0.9886, 0.2772, 0.9366], ["O", 0.5208, 0.0226, 0.9621], ["Ge", 0.5061, 0.63, 0.6771], ["O", 0.0671, 0.4363, 0.9101], ["O", 0.159, 0.9552, 0.8654], ["O", 0.3146, 0.1522, 0.9637], ["O", 0.8905, 0.9492, 0.8626], ["O", 0.6309, 0.3377, 0.7253], ["Hf", 0.8061, 0.9229, 0.6445], ["Ge", 0.8108, 0.4307, 0.7327], ["Hf", 0.8017, 0.1352, 0.75], ["O", 0.3617, 0.6973, 0.6127], ["O", 0.1685, 0.3346, 0.617], ["O", 0.0826, 0.7032, 0.9063], ["O", 0.3876, 0.9612, 0.89], ["Ge", 0.0391, 0.537, 0.6823], ["O", 0.4315, 0.7428, 0.6634], ["Ge", 0.293, 0.3183, 0.8325], ["O", 0.5794, 0.3326, 0.7893], ["Hf", 0.587, 0.1443, 0.6469], ["O", 0.9766, 0.9963, 0.613], ["O", 0.4913, 0.7104, 0.7095], ["Hf", 0.5075, 0.9057, 0.6936], ["Ge", 0.1219, 0.5936, 0.9275], ["O", 0.3871, 0.0858, 0.761], ["O", 0.1661, 0.9993, 0.9166], ["O", 0.3008, 0.6962, 0.9337], ["O", 0.8489, 0.8097, 0.9149], ["Ge", 0.6349, 0.4388, 0.6323], ["O", 0.364, 0.7158, 0.8081], ["O", 0.3805, 0.4669, 0.6649], ["Ge", 0.2963, 0.0518, 0.8925], ["O", 0.5027, 0.4595, 0.6148], ["O", 0.1272, 0.2972, 0.9626], ["Ge", 0.6444, 0.4957, 0.8053], ["O", 0.9502, 0.8475, 0.6526], ["O", 0.6557, 0.8447, 0.6124], ["Ge", 0.084, 0.7587, 0.873], ["O", 0.1393, 0.8567, 0.6157], ["O", 0.2076, 0.7664, 0.7636], ["O", 0.501, 0.9918, 0.6146], ["O", 0.7284, 0.8557, 0.9631], ["O", 0.92, 0.1025, 0.9171], ["O", 0.8233, 0.3231, 0.757], ["O", 0.8127, 0.2045, 0.9616], ["Ge", 0.1808, 0.9957, 0.9519], ["O", 0.6737, 0.7433, 0.6636]]}, "structure_after_r2scan": {"lattice_angstrom": [[9.567, 5.524, 0.0], [-9.567, 5.524, 0.0], [0.0, 0.0, 48.668]], "sites_fractional": [["Ga", 0.0018, 0.4996, 0.576], ["Ga", 0.1644, 0.8359, 0.5786], ["Ga", 0.9948, 0.9998, 0.5752], ["Ga", 0.1674, 0.3317, 0.5772], ["Ga", 0.3338, 0.6689, 0.5761], ["Ga", 0.3282, 0.1627, 0.5753], ["Ga", 0.5005, 0.496, 0.5771], ["Ga", 0.6636, 0.8323, 0.5746], ["Ga", 0.4987, 0.9977, 0.5761], ["Ga", 0.6681, 0.3294, 0.5757], ["Ga", 0.8336, 0.6633, 0.576], ["Ga", 0.8385, 0.1701, 0.5782], ["N", 0.1662, 0.6707, 0.564], ["N", 0.3322, 0.9978, 0.5636], ["N", 0.1625, 0.1658, 0.5625], ["N", 0.3347, 0.4988, 0.5644], ["N", 0.4996, 0.8342, 0.5619], ["N", 0.4994, 0.3292, 0.5633], ["N", 0.6655, 0.664, 0.5639], ["N", 0.8301, 0.0012, 0.5632], ["N", 0.6689, 0.1637, 0.564], ["N", 0.8334, 0.4971, 0.5629], ["N", 0.9969, 0.8322, 0.5634], ["N", 0.0032, 0.3331, 0.563], ["Ga", 0.1666, 0.6679, 0.5237], ["Ga", 0.3329, 0.9991, 0.5234], ["Ga", 0.166, 0.1671, 0.5229], ["Ga", 0.3333, 0.4995, 0.5237], ["Ga", 0.4998, 0.8337, 0.5226], ["Ga", 0.4999, 0.3328, 0.5232], ["Ga", 0.6664, 0.666, 0.5233], ["Ga", 0.8331, 0.001, 0.5232], ["Ga", 0.6674, 0.166, 0.5236], ["Ga", 0.8336, 0.4996, 0.5231], ["Ga", 1.0, 0.8331, 0.5233], ["Ga", 0.0005, 0.3329, 0.5233], ["N", 0.0, 0.5, 0.51], ["N", 0.1667, 0.8333, 0.51], ["N", 0.0, 0.0, 0.51], ["N", 0.1667, 0.3333, 0.51], ["N", 0.3333, 0.6667, 0.51], ["N", 0.3333, 0.1667, 0.51], ["N", 0.5, 0.5, 0.51], ["N", 0.6667, 0.8333, 0.51], ["N", 0.5, 0.0, 0.51], ["N", 0.6667, 0.3333, 0.51], ["N", 0.8333, 0.6667, 0.51], ["N", 0.8333, 0.1667, 0.51], ["Ga", 0.0, 0.5, 0.4698], ["Ga", 0.1667, 0.8333, 0.4698], ["Ga", 0.0, 0.0, 0.4698], ["Ga", 0.1667, 0.3333, 0.4698], ["Ga", 0.3333, 0.6667, 0.4698], ["Ga", 0.3333, 0.1667, 0.4698], ["Ga", 0.5, 0.5, 0.4698], ["Ga", 0.6667, 0.8333, 0.4698], ["Ga", 0.5, 0.0, 0.4698], ["Ga", 0.6667, 0.3333, 0.4698], ["Ga", 0.8333, 0.6667, 0.4698], ["Ga", 0.8333, 0.1667, 0.4698], ["N", 0.1667, 0.6667, 0.4566], ["N", 0.3333, 1.0, 0.4566], ["N", 0.1667, 0.1667, 0.4566], ["N", 0.3333, 0.5, 0.4566], ["N", 0.5, 0.8333, 0.4566], ["N", 0.5, 0.3333, 0.4566], ["N", 0.6667, 0.6667, 0.4566], ["N", 0.8333, 1.0, 0.4566], ["N", 0.6667, 0.1667, 0.4566], ["N", 0.8333, 0.5, 0.4566], ["N", 0.0, 0.8333, 0.4566], ["N", 1.0, 0.3333, 0.4566], ["Ga", 0.1667, 0.6667, 0.4164], ["Ga", 0.3333, 1.0, 0.4164], ["Ga", 0.1667, 0.1667, 0.4164], ["Ga", 0.3333, 0.5, 0.4164], ["Ga", 0.5, 0.8333, 0.4164], ["Ga", 0.5, 0.3333, 0.4164], ["Ga", 0.6667, 0.6667, 0.4164], ["Ga", 0.8333, 1.0, 0.4164], ["Ga", 0.6667, 0.1667, 0.4164], ["Ga", 0.8333, 0.5, 0.4164], ["Ga", 0.0, 0.8333, 0.4164], ["Ga", 1.0, 0.3333, 0.4164], ["N", 0.0, 0.5, 0.4033], ["N", 0.1667, 0.8333, 0.4033], ["N", 0.0, 0.0, 0.4033], ["N", 0.1667, 0.3333, 0.4033], ["N", 0.3333, 0.6667, 0.4033], ["N", 0.3333, 0.1667, 0.4033], ["N", 0.5, 0.5, 0.4033], ["N", 0.6667, 0.8333, 0.4033], ["N", 0.5, 0.0, 0.4033], ["N", 0.6667, 0.3333, 0.4033], ["N", 0.8333, 0.6667, 0.4033], ["N", 0.8333, 0.1667, 0.4033], ["Ga", 0.0, 0.5, 0.363], ["Ga", 0.1667, 0.8333, 0.363], ["Ga", 0.0, 0.0, 0.363], ["Ga", 0.1667, 0.3333, 0.363], ["Ga", 0.3333, 0.6667, 0.363], ["Ga", 0.3333, 0.1667, 0.363], ["Ga", 0.5, 0.5, 0.363], ["Ga", 0.6667, 0.8333, 0.363], ["Ga", 0.5, 0.0, 0.363], ["Ga", 0.6667, 0.3333, 0.363], ["Ga", 0.8333, 0.6667, 0.363], ["Ga", 0.8333, 0.1667, 0.363], ["N", 0.1667, 0.6667, 0.3499], ["N", 0.3333, 1.0, 0.3499], ["N", 0.1667, 0.1667, 0.3499], ["N", 0.3333, 0.5, 0.3499], ["N", 0.5, 0.8333, 0.3499], ["N", 0.5, 0.3333, 0.3499], ["N", 0.6667, 0.6667, 0.3499], ["N", 0.8333, 1.0, 0.3499], ["N", 0.6667, 0.1667, 0.3499], ["N", 0.8333, 0.5, 0.3499], ["N", 0.0, 0.8333, 0.3499], ["N", 1.0, 0.3333, 0.3499], ["H", 0.3333, 1.0, 0.3289], ["H", 0.1667, 0.1667, 0.3289], ["H", 0.3333, 0.5, 0.3289], ["H", 0.5, 0.8333, 0.3289], ["H", 0.6667, 0.6667, 0.3289], ["H", 0.6667, 0.1667, 0.3289], ["H", 0.8333, 0.5, 0.3289], ["H", 0.0, 0.8333, 0.3289], ["H", 1.0, 0.3333, 0.3289], ["Ga", 0.0061, 0.5054, 0.9965], ["Ga", 0.1694, 0.8331, 0.001], ["Ga", 0.0, 0.9994, 0.0015], ["Ga", 0.1605, 0.3271, 0.9989], ["Ga", 0.3445, 0.6661, 0.9979], ["Ga", 0.3336, 0.1669, 0.0006], ["Ga", 0.4976, 0.5048, 0.004], ["Ga", 0.6698, 0.8358, 0.9987], ["Ga", 0.5002, 0.002, 0.0001], ["Ga", 0.6674, 0.3384, 0.0013], ["Ga", 0.8357, 0.6658, 0.001], ["Ga", 0.8305, 0.172, 0.0003], ["N", 0.1749, 0.6667, 0.0113], ["N", 0.3354, 0.0013, 0.014], ["N", 0.1658, 0.1658, 0.0137], ["N", 0.3267, 0.4941, 0.0134], ["N", 0.504, 0.8358, 0.0124], ["N", 0.4982, 0.3372, 0.0133], ["N", 0.6668, 0.6678, 0.0135], ["N", 0.8357, 0.0064, 0.0127], ["N", 0.6655, 0.1693, 0.0141], ["N", 0.8396, 0.5015, 0.0128], ["N", 0.0013, 0.833, 0.0144], ["N", 0.9989, 0.3374, 0.0123], ["Ga", 0.1677, 0.6659, 0.0523], ["Ga", 0.3339, 0.0001, 0.0535], ["Ga", 0.1664, 0.1668, 0.0534], ["Ga", 0.331, 0.499, 0.0536], ["Ga", 0.5005, 0.8338, 0.0527], ["Ga", 0.4995, 0.3331, 0.0537], ["Ga", 0.6675, 0.6678, 0.0537], ["Ga", 0.8337, 0.0013, 0.053], ["Ga", 0.6665, 0.1664, 0.0536], ["Ga", 0.8354, 0.5003, 0.053], ["Ga", 0.0005, 0.8335, 0.0538], ["Ga", 0.9997, 0.3344, 0.0525], ["N", 0.0, 0.5, 0.0665], ["N", 0.1667, 0.8333, 0.0665], ["N", 0.0, 0.0, 0.0665], ["N", 0.1667, 0.3333, 0.0665], ["N", 0.3333, 0.6667, 0.0665], ["N", 0.3333, 0.1667, 0.0665], ["N", 0.5, 0.5, 0.0665], ["N", 0.6667, 0.8333, 0.0665], ["N", 0.5, 0.0, 0.0665], ["N", 0.6667, 0.3333, 0.0665], ["N", 0.8333, 0.6667, 0.0665], ["N", 0.8333, 0.1667, 0.0665], ["Ga", 0.0, 0.5, 0.1067], ["Ga", 0.1667, 0.8333, 0.1067], ["Ga", 0.0, 0.0, 0.1067], ["Ga", 0.1667, 0.3333, 0.1067], ["Ga", 0.3333, 0.6667, 0.1067], ["Ga", 0.3333, 0.1667, 0.1067], ["Ga", 0.5, 0.5, 0.1067], ["Ga", 0.6667, 0.8333, 0.1067], ["Ga", 0.5, 0.0, 0.1067], ["Ga", 0.6667, 0.3333, 0.1067], ["Ga", 0.8333, 0.6667, 0.1067], ["Ga", 0.8333, 0.1667, 0.1067], ["N", 0.1667, 0.6667, 0.1199], ["N", 0.3333, 1.0, 0.1199], ["N", 0.1667, 0.1667, 0.1199], ["N", 0.3333, 0.5, 0.1199], ["N", 0.5, 0.8333, 0.1199], ["N", 0.5, 0.3333, 0.1199], ["N", 0.6667, 0.6667, 0.1199], ["N", 0.8333, 1.0, 0.1199], ["N", 0.6667, 0.1667, 0.1199], ["N", 0.8333, 0.5, 0.1199], ["N", 0.0, 0.8333, 0.1199], ["N", 1.0, 0.3333, 0.1199], ["Ga", 0.1667, 0.6667, 0.1601], ["Ga", 0.3333, 1.0, 0.1601], ["Ga", 0.1667, 0.1667, 0.1601], ["Ga", 0.3333, 0.5, 0.1601], ["Ga", 0.5, 0.8333, 0.1601], ["Ga", 0.5, 0.3333, 0.1601], ["Ga", 0.6667, 0.6667, 0.1601], ["Ga", 0.8333, 1.0, 0.1601], ["Ga", 0.6667, 0.1667, 0.1601], ["Ga", 0.8333, 0.5, 0.1601], ["Ga", 0.0, 0.8333, 0.1601], ["Ga", 1.0, 0.3333, 0.1601], ["N", 0.0, 0.5, 0.1732], ["N", 0.1667, 0.8333, 0.1732], ["N", 0.0, 0.0, 0.1732], ["N", 0.1667, 0.3333, 0.1732], ["N", 0.3333, 0.6667, 0.1732], ["N", 0.3333, 0.1667, 0.1732], ["N", 0.5, 0.5, 0.1732], ["N", 0.6667, 0.8333, 0.1732], ["N", 0.5, 0.0, 0.1732], ["N", 0.6667, 0.3333, 0.1732], ["N", 0.8333, 0.6667, 0.1732], ["N", 0.8333, 0.1667, 0.1732], ["Ga", 0.0, 0.5, 0.2135], ["Ga", 0.1667, 0.8333, 0.2135], ["Ga", 0.0, 0.0, 0.2135], ["Ga", 0.1667, 0.3333, 0.2135], ["Ga", 0.3333, 0.6667, 0.2135], ["Ga", 0.3333, 0.1667, 0.2135], ["Ga", 0.5, 0.5, 0.2135], ["Ga", 0.6667, 0.8333, 0.2135], ["Ga", 0.5, 0.0, 0.2135], ["Ga", 0.6667, 0.3333, 0.2135], ["Ga", 0.8333, 0.6667, 0.2135], ["Ga", 0.8333, 0.1667, 0.2135], ["N", 0.1667, 0.6667, 0.2266], ["N", 0.3333, 1.0, 0.2266], ["N", 0.1667, 0.1667, 0.2266], ["N", 0.3333, 0.5, 0.2266], ["N", 0.5, 0.8333, 0.2266], ["N", 0.5, 0.3333, 0.2266], ["N", 0.6667, 0.6667, 0.2266], ["N", 0.8333, 1.0, 0.2266], ["N", 0.6667, 0.1667, 0.2266], ["N", 0.8333, 0.5, 0.2266], ["N", 0.0, 0.8333, 0.2266], ["N", 1.0, 0.3333, 0.2266], ["H", 0.3333, 1.0, 0.2476], ["H", 0.1667, 0.1667, 0.2476], ["H", 0.3333, 0.5, 0.2476], ["H", 0.5, 0.8333, 0.2476], ["H", 0.6667, 0.6667, 0.2476], ["H", 0.6667, 0.1667, 0.2476], ["H", 0.8333, 0.5, 0.2476], ["H", 0.0, 0.8333, 0.2476], ["H", 1.0, 0.3333, 0.2476], ["O", 0.0281, 0.6479, 0.6592], ["O", 0.7828, 0.6089, 0.7909], ["O", 0.5529, 0.5312, 0.705], ["Ge", 0.4209, 0.1588, 0.7943], ["O", 0.6276, 0.6652, 0.8704], ["O", 0.4972, 0.2826, 0.6522], ["O", 0.5993, 0.9802, 0.7651], ["O", 0.4469, 0.0203, 0.6743], ["Ge", 0.726, 0.5801, 0.8662], ["O", 0.1564, 0.125, 0.7594], ["O", 0.1725, 0.8422, 0.9634], ["O", 0.4149, 0.0072, 0.8053], ["Ge", 0.0342, 0.0133, 0.846], ["O", 0.685, 0.4614, 0.8936], ["Hf", 0.3158, 0.2914, 0.6427], ["O", 0.6852, 0.0284, 0.7107], ["O", 0.1661, 0.9206, 0.7184], ["O", 0.6683, 0.4651, 0.8386], ["O", 0.3351, 0.2197, 0.7134], ["O", 0.6419, 0.2043, 0.9148], ["O", 0.6971, 0.0446, 0.8788], ["O", 0.9025, 0.6928, 0.8595], ["O", 0.666, 0.3145, 0.6142], ["O", 0.6907, 0.7351, 0.7486], ["O", 0.5697, 0.1909, 0.8605], ["Ge", 0.5201, 0.6198, 0.7375], ["O", 0.7393, 0.524, 0.6606], ["Ge", 0.6408, 0.1837, 0.9504], ["O", 0.6423, 0.3274, 0.9644], ["O", 0.1777, 0.107, 0.6581], ["O", 0.835, 0.6659, 0.9639], ["Ge", 0.8169, 0.6942, 0.7594], ["O", 0.026, 0.5071, 0.9581], ["O", 0.4083, 0.5323, 0.9119], ["O", 0.3183, 0.198, 0.8158], ["O", 0.0516, 0.3992, 0.6642], ["O", 0.014, 0.4887, 0.613], ["Ge", 0.1155, 0.9855, 0.6311], ["Ge", 0.4977, 0.8305, 0.63], ["O", 0.4713, 0.4488, 0.752], ["Ge", 0.3292, 0.7382, 0.8429], ["O", 0.3331, 0.6094, 0.8622], ["O", 0.2423, 0.4118, 0.8082], ["Ge", 0.8362, 0.157, 0.6899], ["O", 0.1265, 0.1946, 0.8507], ["O", 0.5737, 0.8185, 0.9135], ["O", 0.87, 0.1934, 0.6164], ["Hf", 0.7734, 0.934, 0.8965], ["O", 0.9004, 0.0737, 0.6694], ["Ge", 0.5802, 0.2814, 0.891], ["O", 0.0064, 0.9678, 0.9627], ["O", 0.1639, 0.7183, 0.8478], ["Ge", 0.8924, 0.666, 0.6463], ["O", 0.9317, 0.2101, 0.72], ["Ge", 0.3788, 0.5694, 0.7949], ["O", 0.3992, 0.2215, 0.8966], ["O", 0.3981, 0.4044, 0.8583], ["Hf", 0.4033, 0.8801, 0.7739], ["Ge", 0.4379, 0.6843, 0.9312], ["O", 0.0348, 0.9686, 0.8119], ["O", 0.7555, 0.228, 0.6694], ["Ge", 0.4442, 0.5576, 0.8769], ["O", 0.17, 0.6529, 0.7041], ["Ge", 0.841, 0.8108, 0.9492], ["O", 0.9656, 0.8552, 0.7611], ["Ge", 0.007, 0.0094, 0.7783], ["O", 0.8947, 0.0739, 0.7767], ["Ge", 0.4929, 0.3682, 0.7218], ["O", 0.8973, 0.4297, 0.7037], ["O", 0.39, 0.8804, 0.7283], ["Ge", 0.202, 0.7858, 0.7278], ["Ge", 0.2494, 0.0792, 0.7365], ["O", 0.6337, 0.9662, 0.6538], ["Ge", 0.5403, 0.0229, 0.8699], ["O", 0.4319, 0.6425, 0.9665], ["O", 0.4845, 0.8923, 0.8451], ["O", 0.408, 0.6458, 0.7621], ["O", 0.2793, 0.1436, 0.6117], ["O", 0.855, 0.5951, 0.737], ["Ge", 0.0183, 0.3507, 0.6288], ["O", 0.8065, 0.6194, 0.6134], ["O", 0.5254, 0.5683, 0.8079], ["Hf", 0.9843, 0.275, 0.9362], ["O", 0.5186, 0.0203, 0.9624], ["Ge", 0.4997, 0.6254, 0.677], ["O", 0.0562, 0.4323, 0.9094], ["O", 0.1458, 0.9473, 0.865], ["O", 0.3099, 0.1482, 0.9634], ["O", 0.8779, 0.9399, 0.8619], ["O", 0.6214, 0.3233, 0.7218], ["Hf", 0.8018, 0.9164, 0.6449], ["Ge", 0.7978, 0.4171, 0.7322], ["Hf", 0.787, 0.1218, 0.7506], ["O", 0.3593, 0.694, 0.6125], ["O", 0.1658, 0.3322, 0.6169], ["O", 0.0579, 0.6923, 0.9056], ["O", 0.3778, 0.9539, 0.8891], ["Ge", 0.035, 0.5313, 0.6823], ["O", 0.4267, 0.7382, 0.6631], ["Ge", 0.2765, 0.3125, 0.8325], ["O", 0.5709, 0.3226, 0.7895], ["Hf", 0.585, 0.1399, 0.6474], ["O", 0.9741, 0.994, 0.6133], ["O", 0.4826, 0.7026, 0.7096], ["Hf", 0.4993, 0.8983, 0.6938], ["Ge", 0.1097, 0.5907, 0.9263], ["O", 0.3762, 0.0835, 0.76], ["O", 0.1577, 0.9895, 0.9164], ["O", 0.2888, 0.7028, 0.9282], ["O", 0.8383, 0.8068, 0.9143], ["Ge", 0.6297, 0.4332, 0.6327], ["O", 0.3498, 0.7077, 0.8073], ["O", 0.374, 0.4622, 0.665], ["Ge", 0.286, 0.0436, 0.8919], ["O", 0.4997, 0.456, 0.615], ["O", 0.1212, 0.2939, 0.9626], ["Ge", 0.6265, 0.4848, 0.8052], ["O", 0.9468, 0.8423, 0.6526], ["O", 0.6538, 0.8418, 0.6126], ["Ge", 0.0681, 0.7507, 0.8723], ["O", 0.1372, 0.8537, 0.6158], ["O", 0.1941, 0.7583, 0.7628], ["O", 0.4993, 0.9888, 0.6148], ["O", 0.7217, 0.8531, 0.9629], ["O", 0.9112, 0.0996, 0.9167], ["O", 0.8037, 0.3077, 0.757], ["O", 0.8098, 0.2036, 0.9614], ["Ge", 0.1753, 0.9915, 0.9517], ["O", 0.668, 0.736, 0.6637]]}, "definitions": "The barrier for holes is the channel's valence edge less the insulator's, and that for electrons is the insulator's conduction edge less the channel's. By our own rule, the glass's valence edge passes over one filled level for every 20 anions, which in oxides usually puts it 0.2 to 0.7 eV under the highest, and with nitrogen can put it further. Its conduction edge passes over up to as many empty levels that are spread over fewer than ten atoms.", "run_times": ["r²SCAN and HSE06 on the channel's crystal (4 atoms): 11 s on 16 vCPUs (Intel Xeon).", "melt, quench and vibrations of the glass with PET-MAD, 6 runs (105 atoms): 1,583 to 1,987 s each on 4 vCPUs (AMD EPYC).", "r²SCAN relaxation of the glass in the DFT code, 6 runs (105 atoms): 256 to 707 s each on 16 vCPUs (Intel Xeon).", "levels of the glass in the DFT code, once with HSE06 and twice with dielectric-dependent PBE0, 6 runs (105 atoms): 606 to 902 s each on 16 vCPUs (Intel Xeon).", "melt and quench of the insulator on the channel with PET-MAD, 10 runs (297 atoms): 825 to 1,916 s each on 16 vCPUs (AMD EPYC, Intel Xeon).", "r²SCAN relaxation of the stack in the DFT code, 10 runs (387 atoms): 425 to 1,431 s each on 16 vCPUs (Intel Xeon)."]}